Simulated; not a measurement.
{"formula": "MgTi2O5", "space_group": "Cmcm", "property": "a calculation that gave no result", "of": {"calculation": "a search for hops in a learned potential", "settings": {"ion": "Mg", "by": "interstitial"}}, "method": {"name": "a search for hops in a learned potential, for the crystal as relaxed in r²SCAN", "program": "UPET 0.3.1, and the DFT code"}, "notes": ["The remaining notes are on the crystal's structure and ground state.", "In a wide-gap oxide of Ti, V, Nb, Ta, Mo or W, the gap in r²SCAN is typically 0 to 15% below the measured edge of absorption, by our tests."], "caution": "Some of these results are doubtful; see the notes after them.", "structure": {"cell": {"a": 3.728, "b": 9.724, "c": 10.015}, "sites": [["Mg", "4c", 0, 0.196, 0.25], ["Ti", "8f", 0, 0.1328, 0.5672], ["O", "4c", 0, 0.7833, 0.25], ["O", "8f", 0, 0.0465, 0.113], ["O", "8f", 0, 0.3137, 0.0623]], "relaxed_in": "r²SCAN", "starting_structure": "a calculated one from the Materials Project"}, "ground_state": {"method": "r²SCAN", "program": "dft", "energy_above_hull_meV_per_atom": 0, "magnetic_order": "none"}, "notes_on_the_results": {"notes": ["No barrier is given for interstitial Mg in all three directions, since the search in the learned potential failed to reach the saddle of a hop that may decide the barrier, and a second search, in PET-OMat, gave no sound path either. So DFT had no sound path to calculate. The search ran in the learned potential PET-MAD, in a supercell of 80 atoms that repeats every 9.7 Å, with the crystal's lattice held. The interstitial and its saddles were then relaxed again in a cell of 320 atoms (14.5 Å), whose energies are given. The potential has no notion of charge. The interstitial can rest in several forms. Form A is at (0.50, 0.03, 0.25), with 5 O at 2.08 to 2.18 Å, 4 more O at 2.82 to 3.04 Å and 4 Ti at 3.12 Å. Form B, which is 0.41 eV higher, is at (0.50, 0.05, 0.15), with 5 O at 1.96 to 2.15 Å and 5 Ti at 2.82 to 3.09 Å. Form C, which is 0.71 eV higher, is a pair of Mg atoms 3.07 Å apart that share one Mg site. Energies are counted from the interstitial's lowest form. The interstitial's lowest hops are one from form A to form B, of 1.06 Å in the bc plane, with its saddle at 0.42 eV; one from form A to form C, of 1.96 Å in the ab plane, at 0.97 eV; one from form B to form B, of 3.10 Å in the bc plane, at 1.01 eV; one from form A to form A, in which 2 atoms move together, by 3.27 and 2.45 Å, at 1.46 eV. Of 40 candidate hops, 25 were followed to a saddle, and 21 of those proved to be several hops in a row. As the potential relaxes them, without DFT, the hops that it followed to a saddle cross the crystal in all three directions at 1.46 eV, which is at best an upper limit. That figure doesn't count as a value. Halfway along, and roughly relaxed by the potential in the smaller cell, one hop whose saddle wasn't reached lies at 1.52 eV. The search broke down there, so that is no result. Its band had its highest image at 59.16 eV when given up, which is no result either. The search was then repeated with PET-OMat as the potential. As the potential relaxes them, without DFT, the hops that it followed to a saddle cross the crystal in all three directions at 1.48 eV, which is at best an upper limit. That figure doesn't count as a value. Halfway along, and roughly relaxed by the potential in the smaller cell, 2 hops whose saddles weren't reached lie at 0.28 eV (though its saddle is probably over 0.89) and 1.23 eV. The search broke down there, so that is no result. Their bands had their highest images at 1.12 eV and 22.96 eV when given up, which is no result either. Every barrier, place, length and energy here, but the perfect crystal's, comes from structures that the learned potential relaxed and DFT didn't. Fixed settings of the search for hops, unless a run says otherwise: BFGS relaxes the defect's forms to 0.015 eV/Å or for 150 steps, whichever comes first. A band starts with 5 to 9 images between its ends, and has springs of 1 eV/Å² and the improved tangent. FIRE moves it to 0.3 eV/Å or for 25 steps, and then, with its top image climbing and looser limits for the others, to 0.04 eV/Å or for 80 steps. A band that passes a resting place is split there. A top image that hasn't settled is then moved on its own, by BFGS. A hop is given up if its ends relax to other places, if over 0.12 eV/Å is left on its top image, or if an atom jumps over 2.2 Å between images. In a larger cell BFGS relaxes each form and saddle to 0.01 eV/Å or for 110 steps, with a saddle kept from moving along its band. Any band still running 120 minutes into the search is stopped, and so is any relaxation at 180 minutes. In the supercell the potential has 0.94 eV for the saddle that limits its own easiest path, and on the same structures, with no atom moved, a second potential, PET-OMat, has 0.91 eV.", "In hindsight, the atoms don't move in step in the hop whose moves are 3.27 and 2.45 Å, though they're said to move together. At the top of its path, at least one of them has under a third of the fastest one's pace, for the length of its move."]}, "run_times": {"this_calculation": ["The learned potential PET-MAD, relaxations and nudged elastic bands for an interstitial's hops (81 atoms, at least 25 paths, minima and saddles relaxed again with 321 atoms): 81 min on 16 vCPUs (AMD EPYC).", "The learned potential PET-OMat, relaxations and nudged elastic bands for an interstitial's hops (81 atoms, at least 23 paths, minima and saddles relaxed again with 321 atoms): 67 min on 16 vCPUs (AMD EPYC).", "Together these used 39 vCPU-hours."]}}